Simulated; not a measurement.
{"formula": "Ge3Te2Se", "space_group": "P-3m1", "property": "quasiparticle band gap", "method": {"name": "G₀W₀ from HSE06, without phonons or spin–orbit coupling", "program": "dft", "known_error": "In our tests on six crystals whose gaps in r²SCAN are too narrow to start from, G₀W₀ from HSE06 without spin–orbit coupling was 0.1 to 0.5 eV wider than the measured gap."}, "notes": ["Spin–orbit coupling on Te can narrow the gap by tenths of an eV or more where its p or d states form a band edge, above all a degenerate one.", "The DFT code gives the quasiparticle levels, and our own scripts extrapolate them in plane waves and k-points and interpolate them onto a denser mesh of k-points."], "structure": {"cell": {"a": 4.118, "c": 10.044}, "sites": [["Ge", "1a", 0, 0, 0], ["Ge", "2d", "1/3", "2/3", 0.3473], ["Te", "2d", "1/3", "2/3", 0.8261], ["Se", "1b", 0, 0, 0.5]], "relaxed_in": "r²SCAN+rVV10", "starting_structure": "a calculated one from the Materials Project"}, "values": {"band_gap_eV": 0.46, "gap_type": "direct, or nearly so", "valence_top_at": "A", "conduction_bottom_at": "A", "least_direct_gap_eV": 0.46, "numerical_error_eV": 0.07, "quasiparticle_weight_at_valence_top": 0.78, "quasiparticle_weight_at_conduction_bottom": 0.78, "gap_between_the_same_states_in_HSE06_eV": 0.44, "gap_between_the_same_states_with_bare_exchange_eV": 2.9, "band_gap_with_spin_orbit_eV": null}, "ground_state": {"method": "r²SCAN+rVV10", "program": "dft", "energy_above_hull_meV_per_atom": 64, "band_gap_eV": 0.15, "band_gap_with_spin_orbit_eV": 0.0, "magnetic_order": "none"}, "notes_on_the_results": {"notes": ["Other k-points, in another valley or along a flat band, lie so near an edge in energy that whether the gap is direct is too close to tell. Taken at face value, the valence band is about as high at L as at A, and the conduction band is 0.04 eV higher at L than at A.", "On 400 k-points, with the screening and the empty bands cut off at 100 eV, G₀W₀'s gap is an unconverged 0.31 eV. Extrapolating the mesh, from 50 and 400 points, changes that by 0.00 eV. Extrapolating the basis, by runs with harder PAW files and cutoffs of up to 260 eV on a coarser mesh, and by a remainder that is fitted to higher cutoffs in small cells, changes it by +0.14 eV. The numerical error is about ±0.07 eV, mostly from the basis.", "The gap with spin–orbit coupling isn't given as a value. The coupling leaves r²SCAN with little or no gap. Adding its shifts all the same would leave 0.34 eV, which may be far out.", "The remaining notes are on the crystal's structure and ground state.", "Another structure of this formula, one from OQMD in space group P3m1, lies 19 meV per atom below the crystal."]}, "run_times": {"this_property": ["G₀W₀@HSE06 quasiparticle energies with their ground state, 5 runs (6 atoms): from 10 s (4 k-points, 405 bands, 105 eV screening cutoff) to 2.3 min (400 k-points, 380 bands, 100 eV screening cutoff) on 16 vCPUs, summing to 3.5 min.", "G₀W₀@HSE06 quasiparticle energies with their ground state (6 atoms, 4 k-points, 380 bands, 100 eV screening cutoff): 14 s on 4 vCPUs (AMD EPYC).", "r²SCAN+rVV10 single point with band energies, 3 runs (6 atoms, 144 k-points): from 4 s (bands at 14 k-points) to 7 s (bands at 38 k-points) on 4 vCPUs, summing to 15 s.", "r²SCAN single point, 2 runs (6 atoms): 5 s (72 k-points) and 6 s (243 k-points) on 4 vCPUs.", "r²SCAN single point with band energies, 4 runs (6 atoms, 144 k-points): from 4 s (bands at 1 k-point) to 11 s (bands at 112 k-points) on 4 vCPUs, summing to 29 s.", "r²SCAN+SOC single point with band energies (6 atoms, 144 k-points, with a search for the band edges over many further k-points): 11 s on 16 vCPUs (AMD EPYC).", "Together these used 63 vCPU-minutes."]}}